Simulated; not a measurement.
{"formula": "C12H16AgBF4N4O2", "space_group": "P-4", "property": "refractive index and optical absorption", "method": {"name": "r²SCAN+rVV10 by independent particles, moved to HSE06's gap, without excitons, local fields, phonons or spin–orbit coupling", "program": "dft", "known_error": "In our tests on 54 crystals with direct gaps over 1.2 eV, it missed the refractive index measured below the gap by 3% on average, while Abbe numbers were about a quarter too high, and absorption near the edge was often only half the measured."}, "notes": ["Local fields would lower the index and the absorption most for light polarised perpendicular to its layers. In our tests on four layered semiconductors, that index less the one within the layers was 0.2 to 0.6 too high, so a large birefringence may be half the real one, and a small one many times too small or of the wrong sign.", "The onsets share the error of HSE06's gap. In our tests on 19 crystals other than halides to which it gave over 6 eV, HSE06 missed the measured gap, mostly an edge of absorption, by 0.65 eV on average, and was usually too narrow.", "The remaining notes are on the crystal's structure and ground state.", "r²SCAN+rVV10 puts Cu's and Ag's filled d levels too high, so such a compound's gap is typically 0.6 to 1.1 eV too narrow, and can close."], "caution": "Some of these results are doubtful; see the notes after them.", "values": {"refractive_index_at_long_wavelengths": 1.56, "electronic_permittivity": 2.45, "refractive_index_at_589_nm": 1.58, "refractive_index_at_589_nm_by_polarisation": {"across c": 1.55, "along c": 1.63}, "birefringence_at_long_wavelengths": 0.077, "birefringence_at_589_nm": 0.082, "abbe_number": 56, "onset_of_direct_absorption_at_1_per_μm_eV": 6.62, "onset_above_band_gap_eV": 0.03, "onset_of_direct_absorption_at_10_per_μm_eV": 6.73, "direct_absorption_at_589_nm_per_μm": 0, "efficiency_of_an_ideal_solar_cell_0.5_μm_thick_by_direct_absorption_percent": 0.0}, "structure": {"cell": {"a": 8.59, "c": 5.483}, "sites": [["Ag", "1a", 0, 0, 0], ["B", "1c", 0.5, 0.5, 0], ["C", "4h", 0.0979, 0.4077, 0.2218], ["C", "4h", 0.156, 0.2407, 0.5767], ["C", "4h", 0.2219, 0.3311, 0.3795], ["O", "2g", 0, 0.5, 0.3713], ["N", "4h", 0.1022, 0.1702, 0.7341], ["H", "4h", 0.0283, 0.3199, 0.1266], ["H", "4h", 0.1576, 0.4794, 0.0858], ["H", "4h", 0.2985, 0.4187, 0.4598], ["H", "4h", 0.2938, 0.2546, 0.2664], ["F", "4h", 0.3936, 0.4198, 0.8524]], "relaxed_in": "r²SCAN+rVV10", "starting_structure": "a measured one from the Crystallography Open Database"}, "ground_state": {"method": "r²SCAN+rVV10", "program": "dft", "energy_above_hull_meV_per_atom": 291, "magnetic_order": "none"}, "notes_on_the_results": {"notes": ["Every transition is moved up by 1.36 eV, which makes the least direct gap 6.60 eV, as in HSE06. That is also its band gap.", "The transition across r²SCAN+rVV10's least direct gap, at X, is weak: its Kane energy 2|p|²/m is 0.03 eV, as a mean over polarisations (0.00 across c and 0.10 along c). The first transition at that point whose mean Kane energy is 1 eV or more lies 1.15 eV higher.", "The polarisations' onsets lie close together: their spread, from where one reaches 1 per μm to where all do, is 0.03 eV.", "Up to 14 eV, the mean ε₂, smoothed, has peaks of 1.3 at 7.2 eV, 1.6 at 7.8 eV, 3.6 at 9.6 eV and 2.3 at 12.5 eV.", "Spin–orbit coupling, which is left out, narrows the band gap by 0.07 eV, and may move the onsets by as much.", "The remaining notes are on the crystal's structure and ground state.", "Its volume ends 12% smaller than in the measured structure from which it began. The calculation leaves out thermal and zero-point expansion."]}, "run_times": {"this_property": ["HSE06 single point with band energies (40 atoms, 16 k-points, bands at 1 k-point): 32 s on 16 vCPUs (AMD EPYC).", "r²SCAN+rVV10 single point with independent-particle optics, 2 runs (40 atoms, 54 k-points): 16 s (1 k-point for the optics, 66 empty bands) and 1.7 min (98 empty bands) on 16 vCPUs (AMD EPYC).", "Together these used 40 vCPU-minutes."]}}